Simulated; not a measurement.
{"property": "core-level binding energies and their shifts (XPS)", "surface": "hydroxylated α-Al₂O₃(0001), with 15.3 bridging OH per nm²", "species": "AlHMe2 (hydridodimethylaluminium), adsorbed whole. Its Al is bonded to 1 O of the surface.", "structure_from": "r²SCAN+rVV10 in our DFT code relaxed it, after a search with a learned potential. It's the lowest structure found in which the adsorbate stays whole, and its reactions, which may lead lower, weren't searched for. In that functional it lies at -1.89 eV from the clean slab and the free adsorbate.", "series": ["Core levels after adsorption of compounds of Al on hydroxylated α-Al₂O₃(0001), with 15.3 bridging OH per nm², changing the ligands", "Core levels after adsorption of AlHMe2 on hydroxylated crystalline oxides, changing the oxide", "Core levels after adsorption of AlHMe2 on the metals, nitrides and oxides that meet in selective deposition, changing the surface", "Core levels after adsorption of AlHMe2 on α-Al₂O₃(0001), changing how the surface is ended"], "slab": "The slab was cut from the bulk crystal, with 4 Al–O₃–Al layers, of which the lowest is held. Each outer Al was replaced by three H. Its back is bare and relaxed. Here its cell has 50 Al, 84 O, 28 H and 2 C in all, on 1.37 nm², which makes 0.73 of the added species per nm².", "definition": "A binding energy is the energy that takes one electron out of that atom's core shell, with the other electrons relaxed and the nuclei held, as in the main line of an X-ray photoelectron spectrum (XPS). It counts from the clean face's vacuum level, with the substrate's own lines held where they are on the clean face, as spectra are aligned in practice. A measured spectrum counts from the sample's Fermi level, and so lies several eV lower, so it's the distances between the lines here, the substrate's included, that compare with one. A shift is this line less the other, so that a positive one is a higher binding energy. Its initial-state part is the change in the depth of the shell's Kohn–Sham level without a hole, and its final-state part is the rest, which is negative where the hole is better screened. Satellites, multiplets and vibrations are left out.", "method": "Plane-wave PAW DFT in VASP 6.6.1, in r²SCAN, HSE06 and PBEsol, all on that one structure, with a cutoff of 450 eV, real-space projectors, Gaussian smearing of 0.05 eV, the Γ point, and the Coulomb kernel cut off across the vacuum. The PAW files are Al_GW, O, H and C. Each energy is the difference of two self-consistent total energies, with and without the hole (ΔSCF). The hole is spherical and has no spin, and the rest of the core is frozen. The runs have no spin. The electron leaves the slab. Our own classical correction turns the thin slab, with a hole in every cell, into a thick solid with one hole. It treats the hole as a charge in a layered dielectric (after Komsa and Pasquarello, Phys. Rev. Lett. 110, 095505, 2013), whose permittivity is the slab's own answer to a field in r²SCAN. With a hole the bands' fillings are held, with few or no empty bands, so VASP's warnings of too few bands and of their order are expected. The energy is minimised until a step gains under 3 meV, or for at most 16 steps (twice, if those still gain over 30), in PBEsol from the ground state's orbitals, and then in each other functional from the last one's. That aims at the state which grows out of the ground state, though where the hole pulls an empty level down, electrons can drift into it. Charges are Bader's, from critic2, and count the hole's own. They're only a rough guide to a shift, since a hole makes its atom's basin swell, and the border between two atoms of one element moves easily. So a species' gain of Bader electrons overstates what the hole draws from the slab, most of all where its atom is bonded to the surface. A bond here is a distance within about 0.4 Å of the sum of two covalent radii.", "scale": "The calculation gives only differences, so each functional is made to match one measured line of each element, which no shift depends on: Al 2p3/2 at 72.7 eV from the Fermi level in aluminium (as given by Preobrajenski et al., 2021), with HSE06 made to match r²SCAN on AlCl3 gas instead; C 1s at 290.84 eV in CH4 gas (as given by Wang and Chong, 2025); O 1s at 539.9 eV in H2O gas (as given by Ozaki et al., 2016). ", "known_errors": "Our lab check was on OH, water and small molecules on oxides, half of them on TiO₂. r²SCAN missed 14 measured shifts between two lines of one element in one sample by 0.30 eV on average, or 11% of their mean size (HSE06 by 0.31 eV and PBEsol by 0.29 eV), and by 1.1 at most, and had the right sign in 14 of the 14 of 0.2 eV or more. It missed 4 distances between lines of unlike elements by 0.34 eV on average, or 0.16% (HSE06 by 0.26 eV and PBEsol by 0.53 eV), and by 0.5 at most. That met our own marks. It had no case like this one, with such a species on this sort of substrate, so these values' errors may be larger. The scale of Al is set in a metallic crystal, and carries over to other materials less well. On such scales r²SCAN's binding energies of gases were off from measurements by -0.1 to +0.1 eV for Sn, -1.2 to -0.3 eV for Ti, -1.1 to -0.3 eV for Cr, +0.3 to +0.4 eV for Fe and +0.2 to +0.9 eV for Co (at most 0.3%), and no other element was tested. A distance between such a line and another element's has that error too, and shifts between like compounds should be surer. On the molecules by which we chose the PAW files, r²SCAN's shifts differed on average from those of all-electron PySCF, whose whole core relaxes, by 0.15 eV for Al (6%; 6 molecules; 0.09 eV in the final-state part alone), 0.05 eV for C (1%; 10 molecules; 0.03 eV in the final-state part alone) and 0.03 eV for O (2%; 8 molecules; 0.05 eV in the final-state part alone). In tests on a few insulators and semiconductors, a line moved by 0.03 eV on average and 0.16 at most with the holes twice as far apart, at the same coverage (21 holes, in PBEsol); by 0.03 eV on average and 0.10 at most with a thicker slab (9 holes, in PBEsol); by 0.01 eV on average and 0.08 at most with a finer k-mesh (15 holes, in PBEsol); by 0.03 eV on average and 0.13 at most with a cutoff of 600 eV and exact projectors (9 holes, in r²SCAN). Between our thin slabs of one compound, the distance of the substrate's own lines from each other varies by up to about 0.4 eV (0.7 in SrTiO₃). No shift of a surface species from a free molecule was checked against measurements, and such a one also has the error of the face's vacuum level. The lines are for this coverage, and include the field of the species in the other cells. In three PBEsol tests outside metals, a quarter of the coverage moved a line by 0.14 to 0.37 eV, or 14 to 27% of the species' change to the vacuum level. A line also depends on its structure: bonds 0.02 Å shorter moved one molecule's Hf 4f by 0.22 eV.", "substrate": {"about": "Its own lines are of a hole on one atom near the clean slab's middle, which is only 4 Å under its outermost atoms, moved by their initial-state shifts to the mean of that element's atoms there.", "binding_energy_eV": {"Al 2p3/2": {"r²SCAN": 77.52, "HSE06": 77.42, "PBEsol": 77.28}, "O 1s": {"r²SCAN": 534.24, "HSE06": 534.16, "PBEsol": 534.34}}, "standard_deviation_of_those_atoms'_levels_in_r²SCAN_eV": {"Al": 0.13, "O": 0.04}, "electronic_permittivity_in_the_slab's_middle_in_r²SCAN": 3.1, "change_of_the_vacuum_level_from_the_clean_face's_in_r²SCAN_eV": 0.73}, "lines": [{"line": "Al 2p3/2", "atom": "Al1", "which_is": "Al in AlHMe2, bonded to H and 2 C, and to O of the surface", "atoms_like_it_with_itself": 1, "bond_lengths_ang": {"H": [1.63], "C": [1.98, 1.99], "surface O": [1.9]}, "height_over_the_clean_face's_outermost_heavy_atom_ang": 2.0, "binding_energy_eV": {"r²SCAN": 77.09, "HSE06": 77.0, "PBEsol": 77.01}, "shifts": [{"from": "the substrate's own line", "eV": {"r²SCAN": -0.44, "HSE06": -0.41, "PBEsol": -0.27}, "initial-state_part_in_r²SCAN_eV": -0.53, "final-state_part_in_r²SCAN_eV": 0.09}, {"from": "free AlHMe2's Al bonded to H and 2 C", "eV": {"r²SCAN": -2.72, "HSE06": -2.75, "PBEsol": -2.77}, "initial-state_part_in_r²SCAN_eV": -1.45, "final-state_part_in_r²SCAN_eV": -1.27}], "in_r²SCAN": {"bader_charge_without_and_with_the_hole_e": [2.31, 2.39], "species'_gain_of_bader_electrons_with_the_hole": 0.19, "correction_for_the_hole's_images_already_included_eV": 2.48}}, {"line": "C 1s", "atom": "C2", "which_is": "C in AlHMe2, bonded to 3 H and Al", "atoms_like_it_with_itself": 2, "bond_lengths_ang": {"H": [1.1, 1.1, 1.1], "Al": [1.98]}, "height_over_the_clean_face's_outermost_heavy_atom_ang": 2.8, "binding_energy_eV": {"r²SCAN": 287.61, "HSE06": 287.62, "PBEsol": 287.71}, "shifts": [{"from": "free AlHMe2's C bonded to 3 H and Al", "eV": {"r²SCAN": -2.04, "HSE06": -2.06, "PBEsol": -2.04}, "initial-state_part_in_r²SCAN_eV": -1.09, "final-state_part_in_r²SCAN_eV": -0.95}], "in_r²SCAN": {"bader_charge_without_and_with_the_hole_e": [-0.7, -1.35], "species'_gain_of_bader_electrons_with_the_hole": 0.09, "range_of_the_like_atoms'_initial-state_shifts_from_this_one_eV": [0.0, 0.19], "correction_for_the_hole's_images_already_included_eV": 2.57}}, {"line": "O 1s", "atom": "O3", "which_is": "surface O bonded to H and 2 Al, and to Al of the species", "atoms_like_it_with_itself": 1, "bond_lengths_ang": {"H": [0.99], "Al": [1.9, 2.16], "species Al": [1.9]}, "hydrogen_bonds": ["donated to O, 2.02 Å from the H", "donated to O, 2.03 Å from the H"], "height_over_the_clean_face's_outermost_heavy_atom_ang": 0.1, "binding_energy_eV": {"r²SCAN": 536.5, "HSE06": 536.41, "PBEsol": 536.43}, "shifts": [{"from": "the substrate's own line", "eV": {"r²SCAN": 2.26, "HSE06": 2.26, "PBEsol": 2.09}, "initial-state_part_in_r²SCAN_eV": 1.76, "final-state_part_in_r²SCAN_eV": 0.5}], "in_r²SCAN": {"bader_charge_without_and_with_the_hole_e": [-1.59, -1.01], "correction_for_the_hole's_images_already_included_eV": 2.27}}], "agreement_of_the_functionals": {"shifts_whose_sign_they_agree_on": 4, "shifts_whose_sign_they_disagree_on": 0, "their_mean_span": "0.10 eV, or 5% of the shifts' mean size"}, "clean_face's_top_atoms'_binding_energies_in_r²SCAN_eV": ["O bonded to H and 2 Al, 0.0 Å deep: 535.89", "Al bonded to 6 O, 0.9 Å deep: 77.47", "Al bonded to 6 O, 1.2 Å deep: 77.80", "O bonded to 4 Al, 2.2 Å deep: 534.48"], "structure": {"about": "In Å, with z along the outward normal. The atoms with lines are numbered, and the rest of the species and the slab's nearest atoms follow.", "cell_ang": [[12.576, 0.0, 0.0], [-6.288, 10.891, 0.0], [0.0, 0.0, 21.0]], "atoms": ["Al1 0.00 0.00 0.00", "C2 0.71 1.70 0.74", "O3 0.15 0.06 -1.90", "H -1.61 -0.07 0.21", "H 0.14 2.60 0.49", "H 1.76 1.88 0.48", "H 0.68 1.62 1.83", "C 0.98 -1.54 0.79", "H 0.71 -1.54 1.85", "H 0.79 -2.56 0.44", "H 2.07 -1.40 0.78", "H 0.88 0.70 -2.06", "H -2.31 -0.22 -1.18", "Al 0.46 -1.48 -2.96", "H -0.32 -2.84 -1.20", "H 1.25 2.85 -1.19", "H 2.14 -1.81 -1.19", "Al -1.40 0.61 -3.30", "H -1.52 1.91 -1.15", "O -2.51 -0.36 -2.12", "O -1.59 2.07 -2.09", "O -0.92 -0.98 -4.16", "O 1.56 -0.50 -4.17", "O 2.00 -1.95 -2.13", "O -0.68 -2.56 -2.04", "H 3.25 0.25 -1.20", "O 2.89 0.53 -2.05", "O 1.09 2.72 -2.13", "O -0.18 1.74 -4.18", "H 1.68 -3.98 -2.01", "O 0.93 -4.59 -2.04", "Al -0.46 3.21 -2.93", "O 3.62 3.18 -2.03", "O -0.87 4.73 -2.03", "H -2.81 -2.42 -2.01"]}, "run_times": ["the ground state of a slab in VASP, in PBEsol and then r²SCAN and then HSE06, with its answer to a field (164 atoms): 1,766 s on 16 vCPUs (AMD EPYC).", "a core hole of a slab in VASP, in PBEsol and then r²SCAN and then HSE06, 3 runs (164 atoms): 909 to 1,084 s each on 16 vCPUs (AMD EPYC)."]}